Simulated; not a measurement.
{"material": "amorphous SiO₂/largely crystalline HfO₂ with an oxide layer of 75% Zr and 25% Ta", "family": "dipole layers between amorphous silica and largely crystalline hafnia", "design": {"dopant": "Zr", "codopant": "Ta", "share": 25}, "added_cations_1e14_per_cm2": {"Ta": 1.81, "Zr": 5.44}, "method": "Learned potentials made this structure. NEP89 quenched the two films, and PET-MAD relaxed them, and then, with every mass set to 25 u, melted the middle of the stack at 5000 K, held it at 3200 K for 4.5 ps, cooled it to 1400 K in 9 ps and then to 100 K, and relaxed it. r²SCAN at 500 eV (PAW, Γ point, dipole correction) then relaxed it for up to 12 steps, towards 0.12 eV/Å. Atoms tagged 0 stayed where the potentials put them, and those tagged 2 moved as one body. The undoped stacks' and crystalline oxides' values were calculated beforehand in the DFT code, with the same PAW files. A threshold shift is the vacuum step of a blank, which is the same stack with a layer of HfO₂, less this stack's.", "check_against_measurements": "This method missed its check: for six elements, differences between mean shifts were 0.32 V off, where 0.25 was allowed and predicting no change gives 0.44. That supports a large change's direction, and not its size. The other quantities are unchecked. No measured shift was compared for Zr.", "limits": "There is no silicon channel, gate metal or fixed charge, and the layer was put at the interface by hand. The potentials have no explicit long-range electrostatics. PET-MAD's energies favour large dipoles more than r²SCAN's do, so it probably exaggerates differences between layers. The slab's free faces can set its gap. The melt's height is fixed by an assumed volume for each oxide, which the added thickness mostly repeats.", "note": "This is one small glass. Its step scatters from glass to glass by 0.6 to 1.2 V, depending on the layer, so only the mean of many is a prediction. A state's shares are as the DFT code divides it among the atoms, and another division would give other shares.", "zero_of_the_shifts": "The blank only adds HfO₂ to HfO₂, which should shift nothing, yet its vacuum step lies 0.26 ± 0.05 V from that of the stack with no layer, for an unknown cause. So the zero of these shifts is unsure by about that much, and those from the blank were mostly more negative than the measured ones. This layer's mean shift is negative from the blank and positive from the stack with no layer, so the calculation doesn't show which way it moves a threshold.", "threshold_shift_of_all_cells_V": {"mean": -0.126, "standard_error": 0.059, "cells": 127, "mean_from_the_stack_with_no_layer": 0.139}, "r2SCAN": {"vacuum_step_hafnia_less_silica_eV": -0.941, "slab_gap_eV": 4.127, "highest_filled_state_shares": {"O": 0.94, "Si": 0.02, "Hf": 0.01, "Zr": 0.03, "Ta": 0.0}, "lowest_empty_state_shares": {"O": 0.36, "Si": 0.0, "Hf": 0.13, "Zr": 0.28, "Ta": 0.23}, "threshold_shift_V": -0.035, "largest_force_left_eV_per_angstrom": 0.252, "dopants": {"Ta": {"effective_coordination_number": 4.96, "oxygen_bond_angstrom": 1.952, "share_of_its_oxygens_on_Si": 0.09, "share_of_its_oxygens_on_Hf": 0.82}, "Zr": {"effective_coordination_number": 4.85, "oxygen_bond_angstrom": 2.054, "share_of_its_oxygens_on_Si": 0.4, "share_of_its_oxygens_on_Hf": 0.48}}, "Si_O_Si_bridges": 43, "oxygens_on_one_Si": 10, "O_O_bonds": 0}, "structure_from_the_learned_potentials": {"cell_angstrom": [10.5, 10.5, 29.0], "elements": "O O O O O O Si O Si Si Si O O O O O Si Si Si O O O O O O Si Si Si O O O Si O O O O Si O O O O Si O O O O Si Si O O Si Si O O Si O O O O O Si Si Si Si O O O Si O O O Si O O Hf O O Hf O Hf O O O Hf O Hf O O O O Hf O Hf Hf Hf Hf O O O O O O Hf O O O Hf O Hf O O O O Hf O O Hf Hf O O O Hf O O Hf O Hf O O O Hf Hf O O O Hf Hf O O O O Hf O O O O O Zr O Zr O Zr O O Ta O O O O O O Zr O Ta O Zr O Zr O", "tags": "1011100110110100010100100110001000010111100100001000111100111110010101012111221222212211122121112112112221111211222212122112211221112212211122211111111111111111111111111", "positions_angstrom": [[7.986, 2.748, 9.582], [5.072, 6.774, 6.311], [5.66, 7.314, 10.702], [8.343, 4.513, 11.582], [1.416, 8.708, 12.176], [7.881, 7.636, 5.974], [1.552, 8.604, 6.316], [8.103, 7.904, 10.252], [2.882, 5.189, 9.44], [4.148, 9.952, 6.149], [8.065, 9.401, 10.876], [1.524, 6.17, 9.56], [2.979, 3.093, 6.218], [2.565, 2.413, 12.195], [3.766, 5.393, 8.041], [9.77, 1.144, 8.405], [4.413, 2.364, 6.45], [6.568, 9.412, 13.531], [8.202, 1.289, 8.809], [2.84, 3.599, 9.847], [1.189, 4.68, 7.8], [5.832, 3.13, 6.142], [0.658, 0.744, 12.267], [2.469, 7.542, 7.181], [9.342, 5.638, 5.252], [1.836, 7.29, 12.867], [1.29, 2.005, 13.058], [9.357, 4.074, 5.699], [6.7, 7.83, 8.165], [0.802, 9.751, 7.18], [0.935, 6.119, 12.24], [0.252, 5.694, 8.661], [4.373, 0.968, 5.601], [9.897, 6.681, 7.66], [2.63, 5.498, 5.718], [7.184, 5.469, 9.431], [3.447, 0.871, 8.603], [6.719, 3.382, 13.624], [0.744, 9.952, 9.853], [4.911, 3.117, 11.595], [9.458, 8.079, 16.524], [7.42, 2.819, 6.421], [1.883, 1.278, 8.419], [3.725, 5.752, 10.661], [0.444, 3.66, 5.611], [4.423, 2.023, 8.038], [1.805, 4.212, 6.343], [0.62, 0.262, 8.419], [6.924, 9.606, 11.972], [3.784, 10.035, 7.741], [9.432, 7.019, 6.12], [6.34, 7.835, 6.588], [5.849, 0.284, 14.019], [9.747, 4.825, 9.546], [6.864, 7.064, 9.613], [1.8, 7.137, 14.522], [8.34, 2.939, 5.013], [7.462, 1.465, 7.355], [5.401, 5.466, 12.658], [3.707, 1.08, 10.212], [3.535, 2.565, 10.928], [8.247, 4.326, 9.986], [4.643, 6.51, 11.697], [3.541, 6.37, 6.766], [8.438, 3.956, 7.097], [7.794, 0.019, 9.703], [2.795, 9.296, 5.443], [5.316, 3.871, 13.009], [5.598, 9.187, 6.023], [9.449, 9.528, 11.68], [0.24, 7.899, 5.577], [0.517, 9.847, 11.467], [7.742, 3.123, 21.968], [1.558, 1.62, 14.618], [2.496, 6.631, 19.742], [8.789, 3.119, 18.467], [7.742, 10.124, 21.969], [3.903, 1.369, 22.466], [4.824, 5.888, 15.765], [1.238, 6.618, 23.561], [7.786, 1.371, 23.926], [10.27, 6.62, 22.167], [10.269, 3.12, 22.169], [4.259, 4.074, 16.149], [2.533, 4.869, 23.937], [1.238, 3.118, 23.561], [1.174, 8.282, 19.967], [2.691, 1.547, 16.825], [8.652, 1.328, 20.295], [7.785, 4.87, 23.924], [6.493, 3.118, 23.556], [3.67, 8.402, 20.344], [9.156, 4.869, 22.453], [2.58, 3.326, 19.801], [7.503, 6.635, 19.847], [7.568, 9.956, 19.908], [0.092, 1.368, 23.982], [3.187, 9.311, 15.544], [1.199, 9.665, 17.789], [5.346, 1.368, 23.987], [1.228, 4.956, 19.895], [4.295, 3.519, 14.225], [1.239, 10.118, 23.562], [0.091, 4.87, 23.983], [2.492, 6.622, 21.98], [8.958, 4.761, 20.39], [10.215, 4.819, 18.61], [9.537, 5.971, 14.341], [4.706, 1.448, 18.199], [10.268, 10.118, 22.17], [8.893, 8.365, 20.301], [10.385, 1.231, 16.576], [5.016, 10.118, 22.174], [6.492, 6.617, 23.555], [2.533, 1.372, 23.938], [5.345, 8.367, 23.986], [5.0, 8.415, 18.612], [9.156, 1.369, 22.454], [3.538, 1.438, 20.155], [2.491, 3.123, 21.978], [7.743, 6.622, 21.968], [10.213, 8.228, 18.56], [3.772, 10.092, 18.343], [2.533, 8.371, 23.935], [3.905, 8.368, 22.464], [6.292, 8.342, 20.288], [1.134, 2.966, 16.246], [5.345, 4.868, 23.986], [7.785, 8.37, 23.923], [0.609, 9.678, 14.922], [2.316, 10.041, 19.797], [9.983, 1.342, 18.615], [0.091, 8.367, 23.983], [5.016, 3.118, 22.174], [6.178, 2.04, 19.501], [6.493, 10.117, 23.556], [9.156, 8.368, 22.453], [7.878, 9.135, 14.506], [6.301, 10.187, 18.333], [3.652, 4.929, 20.392], [5.017, 6.618, 22.172], [3.903, 4.868, 22.465], [2.491, 10.124, 21.979], [0.873, 0.923, 19.9], [5.619, 8.13, 13.678], [8.624, 1.612, 14.038], [0.944, 6.622, 17.862], [9.356, 0.156, 14.982], [5.553, 2.353, 16.509], [4.271, 7.628, 15.031], [9.089, 6.484, 18.614], [9.896, 4.954, 12.734], [3.865, 3.343, 18.232], [3.763, 6.908, 18.258], [1.861, 10.403, 16.128], [7.761, 0.488, 16.241], [3.498, 7.238, 12.685], [6.908, 7.543, 18.099], [6.539, 4.829, 19.616], [8.99, 9.975, 18.391], [5.481, 8.587, 16.377], [7.406, 8.995, 16.702], [0.942, 2.994, 18.331], [7.514, 3.27, 19.922], [0.322, 3.295, 13.209], [6.735, 1.81, 14.856], [10.303, 4.591, 16.532], [0.21, 6.562, 15.817], [2.36, 4.442, 15.983]]}, "structure_after_r2SCAN": {"cell_angstrom": [10.5, 10.5, 29.0], "elements": "O O O O O O Si O Si Si Si O O O O O Si Si Si O O O O O O Si Si Si O O O Si O O O O Si O O O O Si O O O O Si Si O O Si Si O O Si O O O O O Si Si Si Si O O O Si O O O Si O O Hf O O Hf O Hf O O O Hf O Hf O O O O Hf O Hf Hf Hf Hf O O O O O O Hf O O O Hf O Hf O O O O Hf O O Hf Hf O O O Hf O O Hf O Hf O O O Hf Hf O O O Hf Hf O O O O Hf O O O O O Zr O Zr O Zr O O Ta O O O O O O Zr O Ta O Zr O Zr O", "tags": "1011100110110100010100100110001000010111100100001000111100111110010101012111221222212211122121112112112221111211222212122112211221112212211122211111111111111111111111111", "positions_angstrom": [[7.971, 2.743, 9.565], [5.072, 6.774, 6.311], [5.621, 7.321, 10.657], [8.344, 4.5, 11.503], [1.151, 8.466, 12.013], [7.881, 7.636, 5.974], [1.552, 8.604, 6.316], [8.088, 7.894, 10.256], [2.892, 5.191, 9.438], [4.148, 9.952, 6.149], [7.974, 9.41, 10.831], [1.522, 6.164, 9.572], [2.979, 3.093, 6.218], [2.498, 2.545, 12.13], [3.766, 5.393, 8.041], [9.77, 1.144, 8.405], [4.413, 2.364, 6.45], [6.227, 9.386, 13.302], [8.202, 1.289, 8.809], [2.838, 3.596, 9.789], [1.189, 4.68, 7.8], [5.832, 3.13, 6.142], [0.752, 0.667, 12.138], [2.469, 7.542, 7.181], [9.342, 5.638, 5.252], [1.593, 7.066, 12.717], [1.342, 1.894, 13.002], [9.357, 4.074, 5.699], [6.7, 7.83, 8.165], [0.802, 9.751, 7.18], [0.728, 5.794, 12.22], [0.252, 5.694, 8.661], [4.373, 0.968, 5.601], [9.897, 6.681, 7.66], [2.63, 5.498, 5.718], [7.171, 5.47, 9.399], [3.447, 0.871, 8.603], [6.929, 3.476, 13.429], [0.673, 9.88, 9.804], [4.938, 3.14, 11.509], [9.132, 8.248, 16.285], [7.42, 2.819, 6.421], [1.883, 1.278, 8.419], [3.782, 5.718, 10.63], [0.444, 3.66, 5.611], [4.423, 2.023, 8.038], [1.805, 4.212, 6.343], [0.62, 0.262, 8.419], [6.726, 9.62, 11.79], [3.784, 10.035, 7.741], [9.432, 7.019, 6.12], [6.34, 7.835, 6.588], [5.526, 0.268, 13.789], [9.735, 4.779, 9.46], [6.844, 7.059, 9.608], [1.55, 7.046, 14.367], [8.34, 2.939, 5.013], [7.462, 1.465, 7.355], [5.369, 5.496, 12.651], [3.696, 1.093, 10.214], [3.532, 2.6, 10.89], [8.247, 4.326, 9.909], [4.606, 6.563, 11.705], [3.541, 6.37, 6.766], [8.438, 3.956, 7.097], [7.767, -0.008, 9.627], [2.795, 9.296, 5.443], [5.471, 3.897, 12.88], [5.598, 9.187, 6.023], [9.322, 9.636, 11.687], [0.24, 7.899, 5.577], [0.41, 9.767, 11.404], [7.487, 3.16, 21.626], [1.806, 1.378, 14.451], [2.209, 6.648, 19.418], [8.578, 3.111, 18.072], [7.486, 10.161, 21.627], [3.648, 1.406, 22.124], [4.678, 5.83, 15.544], [0.983, 6.656, 23.219], [7.53, 1.408, 23.584], [10.015, 6.658, 21.825], [10.014, 3.157, 21.827], [4.191, 4.009, 16.021], [2.278, 4.906, 23.595], [0.983, 3.156, 23.219], [0.892, 8.355, 19.683], [2.468, 1.518, 16.722], [8.563, 1.396, 19.973], [7.53, 4.908, 23.582], [6.237, 3.155, 23.213], [3.4, 8.414, 20.008], [8.9, 4.907, 22.111], [2.277, 3.297, 19.465], [7.224, 6.682, 19.498], [7.23, 10.136, 19.573], [-0.163, 1.406, 23.639], [2.843, 9.102, 15.521], [0.756, 9.943, 17.661], [5.091, 1.405, 23.645], [0.949, 4.979, 19.505], [4.632, 3.261, 14.143], [0.983, 10.155, 23.219], [-0.164, 4.907, 23.641], [2.237, 6.659, 21.638], [8.742, 4.726, 20.035], [9.956, 4.826, 18.225], [9.211, 6.116, 14.127], [4.468, 1.389, 17.981], [10.013, 10.156, 21.828], [8.582, 8.43, 19.97], [10.159, 1.308, 16.147], [4.761, 10.156, 21.832], [6.237, 6.655, 23.212], [2.278, 1.409, 23.596], [5.09, 8.405, 23.644], [4.694, 8.405, 18.304], [8.9, 1.406, 22.112], [3.378, 1.448, 19.867], [2.235, 3.16, 21.636], [7.488, 6.66, 21.626], [9.888, 8.322, 18.328], [3.445, 10.062, 18.044], [2.278, 8.408, 23.593], [3.65, 8.406, 22.122], [6.03, 8.415, 19.937], [0.964, 2.967, 15.833], [5.09, 4.906, 23.644], [7.529, 8.407, 23.581], [0.378, 9.632, 14.733], [2.03, 10.104, 19.516], [9.868, 1.348, 18.262], [-0.164, 8.405, 23.641], [4.761, 3.156, 21.832], [6.096, 1.816, 19.312], [6.237, 10.155, 23.214], [8.901, 8.406, 22.111], [7.509, 9.053, 14.289], [5.963, 10.168, 17.958], [3.339, 4.948, 20.055], [4.762, 6.655, 21.83], [3.648, 4.906, 22.123], [2.235, 10.162, 21.637], [0.792, 1.218, 19.627], [5.24, 8.106, 13.312], [8.289, 1.355, 13.598], [0.675, 6.784, 17.55], [9.065, 0.059, 14.694], [5.433, 2.287, 16.396], [3.977, 7.509, 14.822], [8.834, 6.513, 18.292], [9.67, 4.724, 12.891], [3.692, 3.35, 17.995], [3.481, 6.887, 17.924], [1.651, 10.401, 15.924], [7.499, 0.519, 15.925], [3.248, 7.054, 12.601], [6.585, 7.502, 17.763], [6.334, 4.786, 19.237], [8.655, 10.077, 18.11], [5.205, 8.557, 16.015], [7.092, 9.019, 16.425], [0.705, 3.068, 17.912], [7.337, 3.256, 19.568], [0.294, 3.066, 13.536], [6.46, 1.808, 14.595], [10.226, 4.709, 16.134], [-0.095, 6.761, 15.58], [2.372, 4.22, 15.473]]}, "run_times": ["melt and quench of 2 cells with the learned potential PET-MAD, 64 runs (169 atoms): 3,575 to 5,745 s each on 4 vCPUs (AMD EPYC).", "r²SCAN relaxation, 128 runs (169 atoms): 101 to 1,097 s each on 16 vCPUs (AMD EPYC, Intel Xeon).", "HSE06 single point, 4 runs (169 atoms): 649 to 826 s each on 16 vCPUs (AMD EPYC, Intel Xeon)."]}